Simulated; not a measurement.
{"formula": "V2FePt6", "space_group": "P-62m", "property": "orbital make-up of the electronic states", "method": {"name": "r²SCAN, with Löwdin's projections of the states", "program": "our DFT code", "known_error": "In our tests on 61 crystals, our DFT code and VASP agreed within 0.05 eV on a centre and 1 point on a share nine times in ten, but another choice of orbitals often changes a share by 10 to 60% of itself, and typically moves a centre by 0.1 eV, or by 0.3 for an early metal's d and 0.7 for a metal's p."}, "notes": ["Our DFT code projects the states on free atoms' orbitals, made orthogonal by Löwdin's method, and our own script averages over energy, so counts and shares are approximate.", "A shell's centre is the mean energy of the middle 80% of its filled states, over all its element's atoms, and its marks are the means around their 10% and 90% points. Its count includes its share of the bonds, so a formally empty shell has one too.", "Energies are from the Fermi level, and states are counted down to −12 eV, or −17 for V 3d. A shell may have gaps between its marks, so its centre is a mean and needn't be a level. Weight in a distant band can pull a mark far out, and the centre too.", "Densities of states are of both spins, and are converged to about 5%, except beside narrow peaks and in dips. Those at the Fermi level are averaged over about 0.1 eV, so beside a steep edge they take in its tail.", "The rest of the states lies in shells that aren't named, such as most elements' outer s, or in no orbital, as between the atoms. Most metals' empty p shells aren't projected on, so their neighbours' counts and shares take in part of that weight.", "These states are calculated without spin–orbit coupling, which would split Pt 5d.", "The remaining notes are on the crystal's structure and ground state.", "r²SCAN puts the magnetic metals Cr, Fe and Co too low in energy beside many of their compounds, so one that has been made can seem unstable, most of all where that element is among its competing phases.", "r²SCAN can give a metal moments that are too large, or that the real one lacks, and can choose the wrong order."], "caution": "The crystal's structure or ground state is in some doubt; see the notes after the results.", "structure": {"cell": {"a": 7.405, "c": 2.76}, "sites": [["V", "2c", "1/3", "2/3", 0], ["Fe", "1b", 0, 0, 0.5], ["Pt", "3f", 0.2984, 0, 0], ["Pt", "3g", 0.6345, 0, 0.5]], "relaxed_in": "r²SCAN", "starting_structure": "a calculated one from the Alexandria database"}, "values": {"filled_shells": {"V 3d": {"electrons_per_atom": 3.8, "centre_eV": -2.35, "lower_mark_eV": -5.6, "upper_mark_eV": -0.4}, "Fe 3d": {"electrons_per_atom": 6.5, "centre_eV": -3.8, "lower_mark_eV": -6.1, "upper_mark_eV": -1.1}, "Pt 5d": {"electrons_per_atom": 9.0, "centre_eV": -3.88, "lower_mark_eV": -6.2, "upper_mark_eV": -1.4}}, "states_at_the_fermi_level_per_eV_per_atom": 0.63, "mean_states_per_eV_per_atom_in_ranges_from_the_fermi_level": {"−1.5 to 0 eV": 0.75, "−0.3 to 0 eV": 0.6, "0 to 0.3 eV": 0.69, "0 to 1.5 eV": 1.02}, "shares_at_the_fermi_level_percent": {"Pt 5d": 36, "V 3d": 35, "Fe 3d": 13, "the rest": 16}, "states_at_the_fermi_level_per_eV_per_atom_of_its_element": {"V 3d": 1.01, "Fe 3d": 0.74, "Pt 5d": 0.34}}, "ground_state": {"method": "r²SCAN", "program": "our DFT code", "energy_above_hull_meV_per_atom": 90, "magnetic_order": "antiferromagnetic"}, "notes_on_the_results": {"notes": ["Within 1.5 eV of the Fermi level the density of states, per eV and atom and averaged over about 0.1 eV, is highest (1.25) at the upper end of that range. Within 1.5 eV of the Fermi level it is lowest (0.59) at −0.30 eV.", "The remaining notes are on the crystal's structure and ground state.", "A non-collinear magnetic order, of which none was calculated, is likely to be lower.", "In its magnetic order, a distortion shifts atoms by up to 0.02 Å, which is averaged out in the structure that is given."]}, "run_times": {"this_property": ["Our DFT code, r²SCAN single point with density of states (36 atoms, 100 k-points, 648-point k-mesh for the density of states, spin-polarised): 42 min on 16 vCPUs (Intel Xeon)."]}}